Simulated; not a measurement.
{"formula": "La2PtZn", "space_group": "P2_1/m", "property": "electric field gradients and quadrupole couplings", "method": {"name": "r²SCAN", "program": "dft", "known_error": "These runs use's own PAW data, which differ from the ground state's."}, "notes": ["The gradients are for atoms at rest. Vzz is the tensor's principal value of largest size. A coupling is the size of eQVzz/h, for the isotope's tabulated quadrupole moment Q (Stone, IAEA, INDC(NDS)-0833, 2021). A site's number counts its element's sites in the structure's order.", "Spin–orbit coupling is left out, which can move the gradients at and beside Pt. In our tests it moved some heavy elements' by next to nothing, and Bi's in Bi₂Se₃ by over half.", "We haven't compared a gradient at Pt with measurement, so the known error doesn't cover it."], "caution": "Some of these results are doubtful; see the notes after them.", "structure": {"cell": {"a": 6.134, "b": 4.606, "c": 7.98, "beta": 110.67}, "sites": [["La", "2e", 0.2221, 0.25, 0.4383], ["La", "2e", 0.2353, 0.25, 0.9211], ["Pt", "2e", 0.6339, 0.25, 0.2862], ["Zn", "2e", 0.6597, 0.25, 0.788]], "relaxed_in": "r²SCAN", "starting_structure": "a calculated one from the Alexandria database"}, "values": {"sites": {"La1": {"Vzz_1e21_V_per_m2": -3.66, "asymmetry": 0.95, "isotope": "139La", "quadrupole_coupling_size_MHz": 18.2, "highest_NQR_line_MHz": 3.52}, "La2": {"Vzz_1e21_V_per_m2": 3.58, "asymmetry": 0.96, "isotope": "139La", "quadrupole_coupling_size_MHz": 17.8, "highest_NQR_line_MHz": 3.44}, "Pt": {"Vzz_1e21_V_per_m2": 26.0, "asymmetry": 0.02, "Vzz_axis": "at 87° to its shortest bond (to Zn)"}, "Zn": {"Vzz_1e21_V_per_m2": 5.59, "asymmetry": 0.22, "isotope": "67Zn", "quadrupole_coupling_size_MHz": 16.5, "highest_NQR_line_MHz": 4.9}}}, "ground_state": {"method": "r²SCAN", "program": "dft", "energy_above_hull_meV_per_atom": 24, "magnetic_order": "none"}, "notes_on_the_results": {"notes": ["By Löwdin's projections in the DFT code, Pt's d orbitals hold 8.99 electrons, and dxy + dx²−y² − (dxz + dyz)/2 − dz² is 0.00, with z along the axis of Vzz. These counts move charge from anions to cations, so they compare only between sites with like neighbours, and to about 0.03 electron. A positive imbalance makes Vzz more positive, but uneven p orbitals, which aren't counted, often outweigh it.", "The gradient at Pt is what is left of large parts that cancel.", "At La1, La2 and Zn, a coarser mesh of k-points may change the gradient by up to a quarter, or by 0.04 × 10²¹ V/m² where it is small.", "Where the asymmetry is near 1, Vzz's sign and axis say little.", "The remaining notes are on the crystal's structure and ground state.", "Learned potentials relaxed some other structures of this formula and put them higher, and DFT didn't calculate them, so one may still be lower."]}, "run_times": {"this_property": ["r²SCAN single point with electric field gradients (8 atoms, 1,936 k-points): 1.7 min on 16 vCPUs (Intel Xeon).", "r²SCAN single point with electric field gradients on a coarser k-mesh as a check (8 atoms, 882 k-points): 99 s on 4 vCPUs (Intel Xeon).", "r²SCAN single point (8 atoms, 420 k-points): 19 s on 16 vCPUs (AMD EPYC).", "Together these used 39 vCPU-minutes."]}}